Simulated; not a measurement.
{"film": "amorphous In–Ga oxide (In:Ga = 3:1)", "defect": "an oxygen vacancy", "method": "Plane-wave PAW DFT in VASP 6.6.1, with the potentials In_d, Ga_d_GW, Zn, O and H, at 450 eV, in a periodic amorphous cell of about 72 metal atoms, made self-consistent at the one k-point (¼, ¼, ¼). Each run begins with a rough one in PBEsol, which in a charged cell gives a BRMIX warning, as it starts from neutral atoms. Every run is a single point at a structure that r²SCAN relaxed in our DFT code, in a cell that a learned potential had quenched. A defect's structure is a minimum from a search about one site. It needn't be the lowest there, nor its charge the stable one. The cell has one defect for about 100 O, and a uniform background cancels any charge. Its O are matched to the perfect film's by the least movement, which also names any vacant site, and a distance from the defect is from the nearest of that site and its H. r²SCAN and LAK are meta-GGAs, and HSE06 is a screened hybrid. A shift is a core electron's binding energy, as XPS sees it, less its element's mean in the perfect cell. An initial-state shift has no hole, and is that of the depth of r²SCAN's 1s level, for the metals too. A shift with the hole comes from the cost in total energy of taking an electron from one atom's O 1s, In 3d, Ga 2p or Zn 2p shell and out of the cell, while the valence electrons relax, without spin, and the atoms and the other core electrons are held. That cost less the 1s level's depth is set against its mean over eight O, or two atoms of that metal, drawn at random from the perfect cell, and the difference is added to the initial-state shift. A defect's cell is aligned with the perfect one on the levels of the half of the atoms that lie furthest from the defect. The atoms described are any hydroxyl's O, the nearest metal to any H on metal and, where electrons are trapped, the nearby metal or pair of metals whose spheres gain most s electrons in r²SCAN. Beside an H, those must also match the metals that hold the electrons in our DFT code. If that leaves no O or no metal, the most changed one is added, which is that within 4 Å whose 1s level the defect moves most, up or down. In, Ga and Zn count as bonded to O within 2.65, 2.35 and 2.5 Å, and to H within 2.45, 2.2 and 2.25, and H to O within 1.3.", "film's_making": "The film is modelled by 8 cubic, periodic and stoichiometric cells of 180 atoms, with no surface and no hydrogen of their own. A learned potential cooled each from a melt, at 10 K/ps from 1,900 to 700 K, at no pressure. r²SCAN relaxed the cells to zero pressure, though a cube keeps a shear stress of about 1 GPa, and aged them: it put a vacancy (neutral, and +2) or a proton at each O, or a hydride beside each metal atom, relaxed, undid that and relaxed again, and kept any form that was over 0.04 eV lower with no O–O or metal–metal bond. A wider search can still find lower ones. A sputtered or ALD film isn't made so, and its structure may differ.", "known_errors": "An initial-state shift can have the wrong sign beside a defect: in our first 450 or so defects, r²SCAN's hole added 0.4 to 1.0 eV at a hydroxyl, and took 0.3 to 1.0 eV from a metal with trapped electrons, 0.2 ± 0.1 from a hydride's metal and 0.1 ± 0.2 from an O beside a vacancy. Beside a charged defect that was alone, with no free carriers, the shifts would be roughly 0.2 eV higher for each positive charge and lower for each negative one, which can be 100% of them, and that isn't added. The few drawn atoms leave the zero of the shifts with a hole unsure by about 0.04 eV, or 8% of a shift of 0.5 eV. In five defects' cells, a cutoff of 600 eV or four k-points moved r²SCAN's shifts by at most 0.01 eV, or 2% of their mean size. Between gases, such shifts were within about 5% of those of PySCF with all electrons, though each metal had only two or three gases. No larger cell was tried, and no second code has repeated a film.", "lab_check": "Against hydroxyls' measured O 1s shifts in eight crystalline hydroxides and oxyhydroxides, r²SCAN's were 14% (0.16 eV) off on average, mostly too small, which passes our bar of 25%. LAK's and HSE06's were 12% off. In amorphous InGaZnO₄, ZnGa₂O₄ and ZnAl₂O₄, seven separations of O 1s from a metal's line, less the same in that metal's own oxide, were 92% (0.23 eV) off in r²SCAN, which misses that bar, though the sources themselves scatter by 0.1 to 0.3 eV. The shifts of metal–metal bonds in GaSe and InSe had the right sign and were 33% too small, but are too few for a test. No shift at a vacancy or a hydride was checked.", "series": "XPS shifts: oxygen vacancies in amorphous In–Ga oxide (In:Ga = 3:1)", "cell": {"name": "cell 4, site 122", "atoms_with_no_defect": "In54 Ga18 O108", "side_Å": 13.26, "film's_density_g/cm³": 6.51}, "charge": "+2", "metals_about_the_vacant_site_in_the_perfect_film": "In2Ga", "atoms_within_4_Å_of_the_defect_or_described_below,_by_their_numbers_in_this_cell,_xyz_in_Å": "the vacant site: 0.00 0.00 0.00; O 82: 0.39 -0.41 -1.69; In 17: 0.92 1.67 -0.76; Ga 59: -1.35 -1.09 -1.65; O 174: -1.71 -1.78 0.00; In 40: 2.24 -1.47 -0.81; O 175: 2.85 0.40 -0.12; O 135: -1.01 2.47 -1.25; O 97: 1.63 2.23 1.17; In 31: -0.54 -2.63 1.48; O 161: 1.43 -2.73 0.54; O 127: -3.00 0.75 0.73; O 83: -0.29 1.16 2.98; O 144: -2.37 0.37 -2.22; In 18: -2.17 0.67 2.60; O 88: 0.60 -1.81 3.06; Ga 64: 0.41 2.75 2.43; O 128: 2.17 1.72 -2.46; O 75: -2.31 -1.37 2.66; Ga 68: 3.25 1.09 1.62; In 36: -2.93 2.46 -0.39; In 23: 1.35 0.02 -3.72; In 37: -3.63 -1.32 0.88", "about_this_form": ["The film doesn't go back once this defect is undone, so its changes include a lasting rearrangement."], "atoms": [{"line": "O 1s of atom 175", "is": "the most changed O within 4 Å", "neighbours_(and_how_many_O_each_metal_has)": "Ga at 1.91 Å (5 O), In at 2.09 Å (5 O), In at 2.35 Å (6 O), In at 2.40 Å (6 O)", "from_the_defect_Å": 2.88, "in_the_perfect_film": "Ga at 1.86 Å (5 O), In at 2.07 Å (5 O), In at 2.17 Å (6 O)", "moved_from_there_Å": 0.27, "initial-state_shift_in_r²SCAN_eV": 0.2, "of_which_the_change_from_the_perfect_film_eV": 0.67, "shift_with_the_hole_eV": {"r²SCAN": 0.11, "LAK": 0.12, "HSE06": 0.12}}, {"line": "In 3d of atom 17", "is": "the most changed metal within 4 Å", "neighbours": "O at 2.11, 2.14, 2.15, 2.21, 2.34 and 2.40 Å; nearest metal In at 3.24 Å", "from_the_defect_Å": 2.05, "in_the_perfect_film": "O at 2.10, 2.11, 2.14, 2.17 and 2.18 Å; nearest metal Ga at 3.15 Å", "moved_from_there_Å": 0.41, "initial-state_shift_in_r²SCAN_eV": 0.44, "of_which_the_change_from_the_perfect_film_eV": 0.48, "shift_with_the_hole_eV": {"r²SCAN": 0.36, "LAK": 0.38, "HSE06": 0.39}}], "other_atoms_within_4_Å": {"columns": "the atom (and its neighbours), its distance from the defect in Å, its initial-state shift in r²SCAN, and the change in that from the perfect film, in eV", "rows": ["O 82 (In3Ga) 1.78 0.77 0.57", "Ga 59 (4 O) 2.40 0.21 -0.06", "O 174 (In2Ga, was In3Ga) 2.47 0.06 -0.46", "In 40 (5 O) 2.80 0.23 0.08", "O 135 (In3) 2.95 0.14 0.25", "O 97 (In2Ga2) 3.00 0.38 0.33", "In 31 (6 O, was 5 O) 3.07 0.35 -0.23", "O 161 (In2Ga) 3.13 0.28 -0.18", "O 127 (In3) 3.18 -0.05 -0.13", "O 83 (In2Ga) 3.21 0.48 0.32", "O 144 (InGa2) 3.27 0.16 -0.17", "In 18 (4 O) 3.46 0.02 -0.23", "O 88 (In3) 3.61 -0.04 -0.27", "Ga 64 (4 O) 3.69 0.11 0.20", "O 128 (In4) 3.71 -0.07 0.06", "O 75 (In4) 3.78 0.04 -0.48", "Ga 68 (5 O) 3.79 -0.06 0.29", "In 36 (5 O) 3.85 0.41 0.24", "In 23 (6 O) 3.95 -0.12 0.05", "In 37 (6 O) 3.96 -0.04 -0.12"]}, "initial-state_shifts_in_r²SCAN_of_the_cell's_107_O": {"mean_change_from_the_perfect_film_of_the_12_within_4_Å_eV": 0.04, "greatest_eV": {"here": 1.07, "at_the_same_sites_in_the_perfect_film": 0.73}, "number_over_+0.8_eV": {"here": 2, "at_the_same_sites_in_the_perfect_film": 0}}, "rough_addition_to_the_shifts_beside_the_defect_if_it_were_alone,_with_no_background_or_free_carriers,_as_a_point_charge_in_the_film's_calculated_static_permittivity_eV": 0.34, "mean_seconds_for_one_hole_on_16_vCPUs,_with_the_last_two_starting_from_r²SCAN's_orbitals": {"the start in PBEsol": 295, "r²SCAN": 474, "LAK": 654, "HSE06": 2775}, "run_times": ["r²SCAN ground state, with core levels and field gradients, in VASP, 2 runs (179 to 180 atoms): 552 to 880 s each on 16 vCPUs (AMD EPYC).", "single points with a core hole in r²SCAN, then LAK, then HSE06, in VASP, 2 runs (179 atoms): 3,778 to 4,621 s each on 16 vCPUs (AMD EPYC).", "LAK ground state, with core levels and field gradients, in VASP (179 atoms): 511 s on 16 vCPUs (AMD EPYC).", "HSE06 ground state, with core levels and field gradients, in VASP (179 atoms): 2,881 s on 16 vCPUs (Intel Xeon)."]}